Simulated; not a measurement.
{"formula": "YAl2", "space_group": "Fd-3m", "property": "the elastic constants, and the bulk, shear and Young's moduli", "method": {"name": "small strains, starting from the crystal as relaxed in r²SCAN", "program": "VASP 6.6.1", "run_in": "r²SCAN", "as_run": ["VASP strained the relaxed crystal, in r²SCAN."], "in_general": "The cell is strained slightly along each independent direction, its atoms are relaxed, and the elastic constants are read from the stresses, in the ground state's own method and magnetic order. The moduli are Hill's means for a dense polycrystal at 0 K. They say how a perfect crystal gives at first, and nothing of when it yields or breaks. Our DFT code, VASP or ABINIT gives the forces and stresses, and our own scripts fit the constants to them. Outside our DFT code they also relax the atoms, and they correct VASP's stress for its cutoff."}, "notes": ["VASP strained the relaxed crystal, in r²SCAN."], "structure": {"origin_choice": 2, "cell": {"a": 7.852}, "sites": [["Y", "8a", 0.125, 0.125, 0.125], ["Al", "16d", 0.5, 0.5, 0.5]], "relaxed_in": "r²SCAN", "starting_structure": "a calculated one from the Materials Project"}, "values": {"bulk_modulus_in_GPa": 86, "shear_modulus_in_GPa": 69, "Young's_modulus_in_GPa": 163}, "notes_on_the_results": {"notes": ["Elastic constants in GPa (atoms relaxed under strains of about 2%): C₁₁ = 190, C₁₂ = 33.7, C₄₄ = 63.1.", "A polycrystal, by Hill's mean: bulk modulus 85.7 GPa, shear modulus 68.7 GPa, Young's modulus 163 GPa, Poisson's ratio 0.18."]}, "run_times": {"this_calculation": ["The learned potential PET-OMat, finite-difference Hessian to precondition DFT's relaxation, 2 runs (6 atoms): 7 s each on 4 vCPUs (AMD EPYC).", "VASP, r²SCAN relaxation in a fixed cell for the elastic constants, 2 runs (6 atoms, 12×12×12 k-mesh, 3 steps): 9.1 to 10 min each on 16 vCPUs (AMD EPYC).", "Together these used 5.2 vCPU-hours."]}}